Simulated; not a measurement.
{"formula": "La4NiO8", "space_group": "Cmmm", "property": "infrared spectrum", "method": {"name": "r²SCAN+U (U = 2.4 eV on Ni), from the harmonic vibrations at Γ and the Born charges", "program": "dft", "known_error": "In our tests of r²SCAN on 200 measured infrared and Raman lines of 41 crystals, half of the frequencies were within 1.6% and nine in ten within 7%, soft ones worst, but no intensity was compared with a measurement."}, "notes": ["By symmetry, the optical modes are 6Ag + 5B1g + 2B2g + 5B3g, seen in Raman spectra alone; 6B1u + 5B2u + 6B3u, seen in infrared spectra alone; and Au, seen in neither.", "Only a few kinds of bond are examined in naming a mode's motion, so it may also stretch others.", "The lines are at their harmonic, transverse frequencies, and a negative one is imaginary. Stability away from Γ wasn't calculated. Intensities are areas, averaged over directions and for a mole of the formula as it's written. A relative one has the largest as 100, and is null where symmetry forbids the line. Brackets give the direction of the field that is absorbed. Only the main shares of the kinetic energy are given.", "The remaining notes are on the crystal's structure and ground state.", "In a compound of low-spin Fe, Co or Ni without moments, the gap in r²SCAN+U can be too wide as well as too narrow."], "caution": "Some of these results are doubtful; see the notes after them.", "values": {"infrared_active_lines": 17, "strongest_line_cm-1": null, "as_calculated_for_the_unstable_structure": {"strongest_line_cm-1": 417, "its_intensity_km_per_mol": 1558, "total_intensity_km_per_mol": 9663, "highest_polar_longitudinal_frequency_cm-1": 697, "lines": [{"frequency_cm-1": -130, "symmetry": "B3g", "relative_intensity": null, "raman_active": true, "kinetic_energy": "O 73%, La 27%"}, {"frequency_cm-1": -47, "symmetry": "B1u (∥ c)", "relative_intensity": 50, "raman_active": false, "kinetic_energy": "O 53%, La 45%"}, {"frequency_cm-1": 28, "symmetry": "B3u (∥ a)", "relative_intensity": 52, "raman_active": false, "kinetic_energy": "O 77%, La 23%"}, {"frequency_cm-1": 70, "symmetry": "B1g", "relative_intensity": null, "raman_active": true, "kinetic_energy": "La 95%"}, {"frequency_cm-1": 113, "symmetry": "B3g", "relative_intensity": null, "raman_active": true, "kinetic_energy": "La 78%, O 22%"}, {"frequency_cm-1": 119, "symmetry": "B2u (∥ b)", "relative_intensity": 3, "raman_active": false, "kinetic_energy": "La 98%"}, {"frequency_cm-1": 138, "symmetry": "B1g", "relative_intensity": null, "raman_active": true, "kinetic_energy": "La 93%"}, {"frequency_cm-1": 151, "symmetry": "B3g", "relative_intensity": null, "raman_active": true, "kinetic_energy": "La 94%"}, {"frequency_cm-1": 157, "symmetry": "B3u (∥ a)", "relative_intensity": 4, "raman_active": false, "kinetic_energy": "La 69%, O 24%"}, {"frequency_cm-1": 165, "symmetry": "Ag", "relative_intensity": null, "raman_active": true, "kinetic_energy": "La 98%"}, {"frequency_cm-1": 200, "symmetry": "B3u (∥ a)", "relative_intensity": 70, "raman_active": false, "kinetic_energy": "O 44%, La 31%, Ni 24%", "motion": "shifts NiO₆ groups"}, {"frequency_cm-1": 204, "symmetry": "B1u (∥ c)", "relative_intensity": 61, "raman_active": false, "kinetic_energy": "La 60%, O 31%"}, {"frequency_cm-1": 207, "symmetry": "B2u (∥ b)", "relative_intensity": 91, "raman_active": false, "kinetic_energy": "Ni 39%, O 38%, La 23%", "motion": "shifts NiO₆ groups"}, {"frequency_cm-1": 222, "symmetry": "B1u (∥ c)", "relative_intensity": 0, "raman_active": false, "kinetic_energy": "O 55%, Ni 27%, La 19%"}, {"frequency_cm-1": 225, "symmetry": "B1g", "relative_intensity": null, "raman_active": true, "kinetic_energy": "O 98%", "motion": "turns NiO₆ groups"}, {"frequency_cm-1": 230, "symmetry": "Ag", "relative_intensity": null, "raman_active": true, "kinetic_energy": "La 96%"}, {"frequency_cm-1": 236, "symmetry": "B2g", "relative_intensity": null, "raman_active": true, "kinetic_energy": "O 100%", "motion": "turns NiO₆ groups"}, {"frequency_cm-1": 237, "symmetry": "B3g", "relative_intensity": null, "raman_active": true, "kinetic_energy": "O 100%", "motion": "turns NiO₆ groups"}, {"frequency_cm-1": 296, "symmetry": "B1g", "relative_intensity": null, "raman_active": true, "kinetic_energy": "O 90%"}, {"frequency_cm-1": 326, "symmetry": "B3u (∥ a)", "relative_intensity": 0, "raman_active": false, "kinetic_energy": "O 92%", "motion": "bends NiO₆ groups"}, {"frequency_cm-1": 334, "symmetry": "B2u (∥ b)", "relative_intensity": 59, "raman_active": false, "kinetic_energy": "O 71%, Ni 28%", "motion": "stretches Ni–O antisymmetrically"}, {"frequency_cm-1": 342, "symmetry": "B1u (∥ c)", "relative_intensity": 0, "raman_active": false, "kinetic_energy": "O 96%", "motion": "bends NiO₆ groups"}, {"frequency_cm-1": 354, "symmetry": "Au", "relative_intensity": null, "raman_active": false, "kinetic_energy": "O 100%", "motion": "bends NiO₆ groups"}, {"frequency_cm-1": 376, "symmetry": "B3g", "relative_intensity": null, "raman_active": true, "kinetic_energy": "O 100%", "motion": "bends NiO₆ groups"}, {"frequency_cm-1": 382, "symmetry": "B1g", "relative_intensity": null, "raman_active": true, "kinetic_energy": "O 100%", "motion": "bends NiO₆ groups"}, {"frequency_cm-1": 393, "symmetry": "Ag", "relative_intensity": null, "raman_active": true, "kinetic_energy": "O 96%", "motion": "stretches La–O"}, {"frequency_cm-1": 417, "symmetry": "B2u (∥ b)", "relative_intensity": 100, "raman_active": false, "kinetic_energy": "O 81%, Ni 16%", "motion": "stretches La–O"}, {"frequency_cm-1": 425, "symmetry": "Ag", "relative_intensity": null, "raman_active": true, "kinetic_energy": "O 99%"}, {"frequency_cm-1": 450, "symmetry": "B1u (∥ c)", "relative_intensity": 34, "raman_active": false, "kinetic_energy": "O 84%, Ni 15%", "motion": "bends NiO₆ groups"}, {"frequency_cm-1": 473, "symmetry": "B3u (∥ a)", "relative_intensity": 34, "raman_active": false, "kinetic_energy": "O 84%, Ni 16%", "motion": "bends NiO₆ groups"}, {"frequency_cm-1": 534, "symmetry": "B2u (∥ b)", "relative_intensity": 0, "raman_active": false, "kinetic_energy": "O 91%", "motion": "bends NiO₆ groups"}, {"frequency_cm-1": 540, "symmetry": "Ag", "relative_intensity": null, "raman_active": true, "kinetic_energy": "O 100%", "motion": "bends NiO₆ groups"}, {"frequency_cm-1": 556, "symmetry": "B2g", "relative_intensity": null, "raman_active": true, "kinetic_energy": "O 100%", "motion": "stretches Ni–O antisymmetrically"}, {"frequency_cm-1": 648, "symmetry": "Ag", "relative_intensity": null, "raman_active": true, "kinetic_energy": "O 100%", "motion": "stretches Ni–O"}, {"frequency_cm-1": 661, "symmetry": "B3u (∥ a)", "relative_intensity": 36, "raman_active": false, "kinetic_energy": "O 63%, Ni 37%", "motion": "stretches Ni–O antisymmetrically"}, {"frequency_cm-1": 674, "symmetry": "B1u (∥ c)", "relative_intensity": 26, "raman_active": false, "kinetic_energy": "O 64%, Ni 36%", "motion": "stretches Ni–O antisymmetrically"}]}}, "structure": {"cell": {"a": 5.307, "b": 12.716, "c": 5.315}, "sites": [["La", "4i", 0, 0.3674, 0], ["La", "4j", 0, 0.1336, 0.5], ["Ni", "2a", 0, 0, 0], ["O", "4i", 0, 0.157, 0], ["O", "4j", 0, 0.3123, 0.5], ["O", "8o", 0.2484, 0, 0.2373]], "relaxed_in": "r²SCAN+U (U = 2.4 eV on Ni)", "starting_structure": "a calculated one from the Alexandria database"}, "ground_state": {"method": "r²SCAN+U", "program": "dft", "energy_above_hull_meV_per_atom": 81, "magnetic_order": "none"}, "notes_on_the_results": {"notes": ["The second strongest line, at 207 cm⁻¹, is 91% as strong as the strongest, so a small error could make them change places. No line or strength counts as a value, since the structure is unstable.", "The Born charges, as means over directions and each element's atoms, are 4.12 for La, 1.88 for Ni and −2.30 for O. A line's dipole needn't follow from the mean Born charges, since their principal values run from 3.23 to 4.81 for La and from −3.26 to −1.87 for O.", "An imaginary frequency means that in r²SCAN+U the crystal would distort along that vibration. Moving the atoms along the vibration at 130i cm⁻¹ would lower the space group to C2/m."]}, "run_times": {"this_property": ["r²SCAN+U DFPT Γ-point phonons, permittivity and Born charges with their ground state (13 atoms, 120 k-points, 480-point k-mesh for the field's response in a reduced basis, 800-point k-mesh for the sum of the electric susceptibility): 3.4 min on one H100 GPU."]}}